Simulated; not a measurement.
{"series": "Fluorite oxides with 2 Ta on cation sites and 2 N on anion sites, in a cell of 32 formula units, stress-free", "what_changes": "the host", "about": "These values are gathered from the members' own records, and the series may have further members that aren't given here. A pair of members is compared in the methods that have both. The methods disagree on it if two put it in opposite orders, each by more than any stated margin, and it's otherwise too close to tell if one is within that margin. Signs are counted likewise. A percentage is null where the mean size is within the margin. Agreement between methods doesn't show that they're right.", "quantities": [{"quantity": "the monoclinic (P2₁/c) phase's energy over the polar phase's, in meV per formula unit", "methods_and_checks": ["DFT, from structures that the learned potential PET-MAD proposed. Each semilocal functional has its own relaxations, and any other method is a single point on those of r²SCAN+rVV10. The nearest checks against measurements follow, for r²SCAN+rVV10. The tetragonal phase's energy over the monoclinic's at 0 K, against the heats of that change in hot HfO2 and ZrO2: 28% too high on 2 values (mark 30%); the change is 98% off. This missed our marks. Whether the dopants with which one lab found a high remanent polarisation (Y, La, Sr, Ba, Nd, Sm and Er) favour polar over monoclinic HfO2, at 6.25%, more than those with a low one (Al, Ga, In, Mg, Co and Ni): 42 of 42 pairs go the right way. This met our marks. The order within either group wasn't tested. Which way HfO2's phases move with more Y, Sr, Ba, Mg or Ce, against experiment: 5 of 6 go the right way. This met our marks. The wrong one is Mg's."], "members": [{"member": "Hf0.5Zr0.5O2", "r²SCAN+rVV10": -45.2, "r²SCAN": -62.3, "PBEsol": -62.9, "LDA": -51.0, "HSE06": -73.3}, {"member": "HfO2", "r²SCAN+rVV10": -52.9, "r²SCAN": -70.2, "PBEsol": -69.3, "LDA": -58.9, "HSE06": -78.2}, {"member": "ZrO2", "r²SCAN+rVV10": -40.5, "r²SCAN": -56.7, "PBEsol": -59.2, "LDA": -46.7, "HSE06": -69.4}], "agreement": {"margin": 2.0, "all methods": {"on_each_member's_sign": {"agree": 3, "disagree": 0}, "on_each_pair's_order": {"agree": 3, "disagree": 0}}, "r²SCAN against r²SCAN+rVV10": {"on_each_member's_sign": {"agree": 3, "disagree": 0}, "on_each_pair's_order": {"agree": 3, "disagree": 0}, "mean_difference": -16.9, "mean_absolute_difference_as_percent_of_the_mean_size": 36.5, "mean_absolute_difference_in_changes_between_members_as_percent_of_their_mean_size": 8.9}, "PBEsol against r²SCAN+rVV10": {"on_each_member's_sign": {"agree": 3, "disagree": 0}, "on_each_pair's_order": {"agree": 3, "disagree": 0}, "mean_difference": -17.6, "mean_absolute_difference_as_percent_of_the_mean_size": 38.1, "mean_absolute_difference_in_changes_between_members_as_percent_of_their_mean_size": 18.5}, "LDA against r²SCAN+rVV10": {"on_each_member's_sign": {"agree": 3, "disagree": 0}, "on_each_pair's_order": {"agree": 3, "disagree": 0}, "mean_difference": -6.0, "mean_absolute_difference_as_percent_of_the_mean_size": 13.0, "mean_absolute_difference_in_changes_between_members_as_percent_of_their_mean_size": 3.2}, "HSE06 against r²SCAN+rVV10": {"on_each_member's_sign": {"agree": 3, "disagree": 0}, "on_each_pair's_order": {"agree": 3, "disagree": 0}, "mean_difference": -27.4, "mean_absolute_difference_as_percent_of_the_mean_size": 59.4, "mean_absolute_difference_in_changes_between_members_as_percent_of_their_mean_size": 29.0}}}, {"quantity": "the tetragonal (P4₂/nmc) phase's energy over the polar phase's, in meV per formula unit", "methods_and_checks": ["DFT, from structures that the learned potential PET-MAD proposed. Each semilocal functional has its own relaxations, and any other method is a single point on those of r²SCAN+rVV10. The nearest checks against measurements follow, for r²SCAN+rVV10. The tetragonal phase's energy over the monoclinic's at 0 K, against the heats of that change in hot HfO2 and ZrO2: 28% too high on 2 values (mark 30%); the change is 98% off. This missed our marks. Whether the dopants with which one lab found a high remanent polarisation (Y, La, Sr, Ba, Nd, Sm and Er) favour polar over monoclinic HfO2, at 6.25%, more than those with a low one (Al, Ga, In, Mg, Co and Ni): 42 of 42 pairs go the right way. This met our marks. The order within either group wasn't tested. Which way HfO2's phases move with more Y, Sr, Ba, Mg or Ce, against experiment: 5 of 6 go the right way. This met our marks. The wrong one is Mg's."], "members": [{"member": "Hf0.5Zr0.5O2", "note": "Its own record lists a doubt. Of the Hf and Zr that could have eight bonds in the tetragonal cell, fewer keep them in r²SCAN (47%) than in r²SCAN+rVV10 (87%). So that cell has distorted there, and part of the difference between the functionals is one of structure.", "r²SCAN+rVV10": 51.4, "PBEsol": 51.1, "LDA": 44.3, "HSE06": 50.5}, {"member": "HfO2", "note": "Its own record lists a doubt. The cell that is listed as tetragonal is so only on average. It has distorted with the cell's own period, and only 63% of the Hf and Zr that could have eight bonds keep them. An undistorted tetragonal phase would lie higher.", "r²SCAN+rVV10": 69.1, "r²SCAN": 63.3, "PBEsol": 62.5, "LDA": 65.0, "HSE06": 59.7}, {"member": "ZrO2", "r²SCAN+rVV10": 28.5, "r²SCAN": 29.5, "PBEsol": 30.2, "LDA": 17.6, "HSE06": 32.3}]}, {"quantity": "the polar phase's gap, in eV", "methods_and_checks": ["DFT, from structures that the learned potential PET-MAD proposed. Each semilocal functional has its own relaxations, and any other method is a single point on those of r²SCAN+rVV10. The gap counts a defect's level. The nearest checks against measurements follow. The HSE06 gap, against a film of Hf0.5Zr0.5O2: 6% too high on 1 value (mark 10%). This met our marks."], "members": [{"member": "Hf0.5Zr0.5O2", "r²SCAN+rVV10": 3.94, "r²SCAN": 3.96, "PBEsol": 3.49, "LDA": 3.47, "HSE06": 4.95}, {"member": "HfO2", "r²SCAN+rVV10": 4.01, "r²SCAN": 4.03, "PBEsol": 3.54, "LDA": 3.51, "HSE06": 5.03}, {"member": "ZrO2", "r²SCAN+rVV10": 3.83, "r²SCAN": 3.86, "PBEsol": 3.38, "LDA": 3.37, "HSE06": 4.82}], "agreement": {"margin": 0.03, "all methods": {"on_each_member's_sign": {"agree": 3, "disagree": 0}, "on_each_pair's_order": {"agree": 3, "disagree": 0}}, "r²SCAN against r²SCAN+rVV10": {"on_each_member's_sign": {"agree": 3, "disagree": 0}, "on_each_pair's_order": {"agree": 3, "disagree": 0}, "mean_difference": 0.0233, "mean_absolute_difference_as_percent_of_the_mean_size": 0.6, "mean_absolute_difference_in_changes_between_members_as_percent_of_their_mean_size": 5.6}, "PBEsol against r²SCAN+rVV10": {"on_each_member's_sign": {"agree": 3, "disagree": 0}, "on_each_pair's_order": {"agree": 3, "disagree": 0}, "mean_difference": -0.457, "mean_absolute_difference_as_percent_of_the_mean_size": 11.6, "mean_absolute_difference_in_changes_between_members_as_percent_of_their_mean_size": 11.1}, "LDA against r²SCAN+rVV10": {"on_each_member's_sign": {"agree": 3, "disagree": 0}, "on_each_pair's_order": {"agree": 3, "disagree": 0}, "mean_difference": -0.477, "mean_absolute_difference_as_percent_of_the_mean_size": 12.1, "mean_absolute_difference_in_changes_between_members_as_percent_of_their_mean_size": 22.2}, "HSE06 against r²SCAN+rVV10": {"on_each_member's_sign": {"agree": 3, "disagree": 0}, "on_each_pair's_order": {"agree": 3, "disagree": 0}, "mean_difference": 1.01, "mean_absolute_difference_as_percent_of_the_mean_size": 25.6, "mean_absolute_difference_in_changes_between_members_as_percent_of_their_mean_size": 16.7}}}, {"quantity": "the barrier to uniform reversal by the tetragonal structure, in meV per formula unit", "methods_and_checks": ["DFT, from structures that the learned potential PET-MAD proposed. Each semilocal functional has its own relaxations, and any other method is a single point on those of r²SCAN+rVV10. A barrier is its top over the starting state, so it leaves out the larger climb from any lower structure on the way. Barriers have no measured values. The nearest checks against measurements follow, for r²SCAN+rVV10. The steepest slope of a uniform reversal's energy against its polarisation, on the route where it's least, against the coercive fields along c of (111) HfO2 films with Ce, Y or Zr: 7.7 times as large on 5 values (mark 50%). This missed our marks. Films switch by nuclei and moving walls."], "members": [{"member": "Hf0.5Zr0.5O2", "r²SCAN+rVV10": 60.0, "r²SCAN": 58.6, "PBEsol": 59.1, "LDA": 57.3, "HSE06": 57.1}, {"member": "HfO2", "r²SCAN+rVV10": 82.6, "r²SCAN": 78.8, "PBEsol": 78.5, "LDA": 80.9, "HSE06": 74.4}, {"member": "ZrO2", "r²SCAN+rVV10": 42.9, "r²SCAN": 41.6, "PBEsol": 42.7, "LDA": 40.2, "HSE06": 42.2}], "agreement": {"margin": 2.0, "all methods": {"on_each_member's_sign": {"agree": 3, "disagree": 0}, "on_each_pair's_order": {"agree": 3, "disagree": 0}}, "r²SCAN against r²SCAN+rVV10": {"on_each_member's_sign": {"agree": 3, "disagree": 0}, "on_each_pair's_order": {"agree": 3, "disagree": 0}, "mean_difference": -2.17, "mean_absolute_difference_as_percent_of_the_mean_size": 3.5, "mean_absolute_difference_in_changes_between_members_as_percent_of_their_mean_size": 6.3}, "PBEsol against r²SCAN+rVV10": {"on_each_member's_sign": {"agree": 3, "disagree": 0}, "on_each_pair's_order": {"agree": 3, "disagree": 0}, "mean_difference": -1.73, "mean_absolute_difference_as_percent_of_the_mean_size": 2.8, "mean_absolute_difference_in_changes_between_members_as_percent_of_their_mean_size": 9.8}, "LDA against r²SCAN+rVV10": {"on_each_member's_sign": {"agree": 3, "disagree": 0}, "on_each_pair's_order": {"agree": 3, "disagree": 0}, "mean_difference": -2.37, "mean_absolute_difference_as_percent_of_the_mean_size": 3.8, "mean_absolute_difference_in_changes_between_members_as_percent_of_their_mean_size": 2.5}, "HSE06 against r²SCAN+rVV10": {"on_each_member's_sign": {"agree": 3, "disagree": 0}, "on_each_pair's_order": {"agree": 3, "disagree": 0}, "mean_difference": -3.93, "mean_absolute_difference_as_percent_of_the_mean_size": 6.4, "mean_absolute_difference_in_changes_between_members_as_percent_of_their_mean_size": 18.9}}}, {"quantity": "the barrier to uniform reversal across the cation planes, in meV per formula unit", "methods_and_checks": ["DFT, from structures that the learned potential PET-MAD proposed. Each semilocal functional has its own relaxations, and any other method is a single point on those of r²SCAN+rVV10. A barrier is its top over the starting state, so it leaves out the larger climb from any lower structure on the way. Barriers have no measured values. The nearest checks against measurements follow, for r²SCAN+rVV10. The steepest slope of a uniform reversal's energy against its polarisation, on the route where it's least, against the coercive fields along c of (111) HfO2 films with Ce, Y or Zr: 7.7 times as large on 5 values (mark 50%). This missed our marks. Films switch by nuclei and moving walls."], "members": [{"member": "Hf0.5Zr0.5O2", "r²SCAN+rVV10": 148.8, "r²SCAN": 160.1, "PBEsol": 151.4, "LDA": 150.6, "HSE06": 178.1}, {"member": "HfO2", "r²SCAN+rVV10": 165.1, "r²SCAN": 176.9, "PBEsol": 166.2, "LDA": 164.7, "HSE06": 193.8}, {"member": "ZrO2", "r²SCAN+rVV10": 129.6, "r²SCAN": 140.9, "PBEsol": 134.2, "LDA": 133.2, "HSE06": 160.9}], "agreement": {"margin": 2.0, "all methods": {"on_each_member's_sign": {"agree": 3, "disagree": 0}, "on_each_pair's_order": {"agree": 3, "disagree": 0}}, "r²SCAN against r²SCAN+rVV10": {"on_each_member's_sign": {"agree": 3, "disagree": 0}, "on_each_pair's_order": {"agree": 3, "disagree": 0}, "mean_difference": 11.5, "mean_absolute_difference_as_percent_of_the_mean_size": 7.8, "mean_absolute_difference_in_changes_between_members_as_percent_of_their_mean_size": 1.4}, "PBEsol against r²SCAN+rVV10": {"on_each_member's_sign": {"agree": 3, "disagree": 0}, "on_each_pair's_order": {"agree": 3, "disagree": 0}, "mean_difference": 2.77, "mean_absolute_difference_as_percent_of_the_mean_size": 1.9, "mean_absolute_difference_in_changes_between_members_as_percent_of_their_mean_size": 9.9}, "LDA against r²SCAN+rVV10": {"on_each_member's_sign": {"agree": 3, "disagree": 0}, "on_each_pair's_order": {"agree": 3, "disagree": 0}, "mean_difference": 1.67, "mean_absolute_difference_as_percent_of_the_mean_size": 1.3, "mean_absolute_difference_in_changes_between_members_as_percent_of_their_mean_size": 11.3}, "HSE06 against r²SCAN+rVV10": {"on_each_member's_sign": {"agree": 3, "disagree": 0}, "on_each_pair's_order": {"agree": 3, "disagree": 0}, "mean_difference": 29.8, "mean_absolute_difference_as_percent_of_the_mean_size": 20.1, "mean_absolute_difference_in_changes_between_members_as_percent_of_their_mean_size": 7.3}}}, {"quantity": "the barrier on the lowest free path found, in meV per formula unit", "methods_and_checks": ["DFT, from structures that the learned potential PET-MAD proposed. Each semilocal functional has its own relaxations, and any other method is a single point on those of r²SCAN+rVV10. A barrier is its top over the starting state, so it leaves out the larger climb from any lower structure on the way. On a free path the rows of atoms needn't reverse in step, so its barrier depends on the cell's size. The main method is r²SCAN+rVV10. The other methods have only the saddle that is highest in the main one. Barriers have no measured values. The nearest checks against measurements follow, for r²SCAN+rVV10. The steepest slope of a uniform reversal's energy against its polarisation, on the route where it's least, against the coercive fields along c of (111) HfO2 films with Ce, Y or Zr: 7.7 times as large on 5 values (mark 50%). This missed our marks. Films switch by nuclei and moving walls."], "members": [{"member": "Hf0.5Zr0.5O2", "r²SCAN+rVV10": 58.1, "r²SCAN": 54.6, "PBEsol": 55.9, "LDA": 56.5, "HSE06": 53.7}, {"member": "HfO2", "r²SCAN+rVV10": 62.0, "PBEsol": 59.9, "LDA": 59.7}, {"member": "ZrO2", "r²SCAN+rVV10": 41.9, "r²SCAN": 40.1, "PBEsol": 41.8, "LDA": 38.9, "HSE06": 40.6}]}, {"quantity": "the polarisation that reverses by the tetragonal structure, in μC/cm²", "methods_and_checks": ["DFT, from structures that the learned potential PET-MAD proposed. Each semilocal functional has its own relaxations, and any other method is a single point on those of r²SCAN+rVV10. The nearest checks against measurements follow, for r²SCAN+rVV10. The polarisation by the tetragonal route, against spontaneous ones inferred from Y-doped HfO2 films: 12% off on 3 values (mark 20%). This met our marks. That polarisation, against √3 times the remanent one of (111) HfO2 films with Ce, Y or Zr: 2.1 times as large on 5 values (mark 20%); the changes are 46% off; 2 of 2 go the right way. This missed our marks. A remanent value counts only the part of a film that is polar and switches."], "members": [{"member": "Hf0.5Zr0.5O2", "r²SCAN+rVV10": 53.5, "r²SCAN": 51.6, "PBEsol": 54.4, "LDA": 56.6}, {"member": "HfO2", "r²SCAN+rVV10": 53.8, "r²SCAN": 51.7, "PBEsol": 54.2, "LDA": 56.7}, {"member": "ZrO2", "r²SCAN+rVV10": 53.2, "r²SCAN": 51.1, "PBEsol": 54.2, "LDA": 56.2}], "agreement": {"margin": 0.3, "all methods": {"on_each_member's_sign": {"agree": 3, "disagree": 0}, "on_each_pair's_order": {"agree": 0, "disagree": 0, "too_close_to_tell": 3}}, "r²SCAN against r²SCAN+rVV10": {"on_each_member's_sign": {"agree": 3, "disagree": 0}, "on_each_pair's_order": {"agree": 1, "disagree": 0, "too_close_to_tell": 2}, "mean_difference": -2.03, "mean_absolute_difference_as_percent_of_the_mean_size": 3.8, "mean_absolute_difference_in_changes_between_members_as_percent_of_their_mean_size": 33.3}, "PBEsol against r²SCAN+rVV10": {"on_each_member's_sign": {"agree": 3, "disagree": 0}, "on_each_pair's_order": {"agree": 0, "disagree": 0, "too_close_to_tell": 3}, "mean_difference": 0.767, "mean_absolute_difference_as_percent_of_the_mean_size": 1.4, "mean_absolute_difference_in_changes_between_members_as_percent_of_their_mean_size": 100.0}, "LDA against r²SCAN+rVV10": {"on_each_member's_sign": {"agree": 3, "disagree": 0}, "on_each_pair's_order": {"agree": 1, "disagree": 0, "too_close_to_tell": 2}, "mean_difference": 3.0, "mean_absolute_difference_as_percent_of_the_mean_size": 5.6, "mean_absolute_difference_in_changes_between_members_as_percent_of_their_mean_size": 33.3}}}, {"quantity": "the polarisation that reverses across the cation planes, in μC/cm²", "methods_and_checks": ["DFT, from structures that the learned potential PET-MAD proposed. Each semilocal functional has its own relaxations, and any other method is a single point on those of r²SCAN+rVV10. The nearest checks against measurements follow, for r²SCAN+rVV10. The polarisation by the tetragonal route, against spontaneous ones inferred from Y-doped HfO2 films: 12% off on 3 values (mark 20%). This met our marks. That polarisation, against √3 times the remanent one of (111) HfO2 films with Ce, Y or Zr: 2.1 times as large on 5 values (mark 20%); the changes are 46% off; 2 of 2 go the right way. This missed our marks. A remanent value counts only the part of a film that is polar and switches."], "members": [{"member": "Hf0.5Zr0.5O2", "r²SCAN+rVV10": 67.2, "r²SCAN": 68.5, "PBEsol": 66.9, "LDA": 66.7}, {"member": "HfO2", "r²SCAN+rVV10": 67.9, "r²SCAN": 69.2, "PBEsol": 67.6, "LDA": 67.3}, {"member": "ZrO2", "r²SCAN+rVV10": 66.6, "r²SCAN": 68.0, "PBEsol": 66.3}]}]}